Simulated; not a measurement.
{"formula": "CePtIn", "space_group": "P-62m", "property": "magnetic moments under pressure", "method": {"name": "r²SCAN, from cells of slightly less and more volume with the shape and atoms relaxed, at 0 K", "program": "dft", "known_error": "In our tests of r²SCAN on three strongly magnetic metals, the net moment's fall with pressure was within 12% of the measured one in two of them, but three times too small in YFe₂, and in 29 crystals whose d ln m/d ln V was 1 or more, another meta-GGA found no magnetic order in half, and typically differed by a factor of two in the rest."}, "notes": ["The values leave out spin–orbit coupling.", "The remaining notes are on the crystal's structure and ground state.", "r²SCAN leaves the 4f electron of trivalent Ce at the Fermi level, which can make an insulator a metal. A partly filled 4f shell has several states in r²SCAN, and a calculation can end in one that is up to 0.1 eV per atom above the lowest.", "r²SCAN can give a metal moments that are too large, or that the real one lacks, and can choose the wrong order."], "caution": "Some of these results are doubtful; see the notes after them.", "structure": {"cell": {"a": 7.715, "c": 4.045}, "sites": [["Ce", "3f", 0.4131, 0, 0], ["Pt", "1a", 0, 0, 0], ["Pt", "2d", "1/3", "2/3", 0.5], ["In", "3g", 0.7497, 0, 0.5]], "relaxed_in": "r²SCAN", "starting_structure": "a calculated one from the Materials Project"}, "values": {"log_moment_slope_with_log_volume": 1.95, "hydrostatic_bulk_modulus_GPa": 91.1}, "ground_state": {"method": "r²SCAN", "program": "dft", "energy_above_hull_meV_per_atom": 0, "magnetic_order": "ferromagnetic", "kind_of_order_is_decided_in_this_method": false}, "notes_on_the_results": {"notes": ["With 2% less and more volume (steps of 0.02 in ln V), and the shape and atoms relaxed, in the same magnetic order, the pressure changes by +1.91 and −1.73 GPa, which is a bulk modulus of 91.1 GPa. Each 1% of volume changes a by 0.33% and c by 0.35%.", "The integral of the spin density's size, which is 0.35 μB per atom, changes by −3.83% when squeezed and by +3.96% when stretched, so d ln m/d ln V is 1.95. The net moment changes by −0.041 and +0.042 μB per formula unit.", "Its elastic constants didn't settle whether the structure is mechanically stable, and these results are for it with its symmetry kept.", "The remaining notes are on the crystal's structure and ground state.", "Learned potentials relaxed some other structures of this formula and put them higher, and DFT didn't calculate them, so one may still be lower.", "The magnetic order is undecided, since the lowest states are too close to rank with confidence."]}, "run_times": {"this_property": ["r²SCAN relaxation in a fixed cell, 7 runs (9 atoms, 588 k-points, spin-polarised): from 2.0 min (2 steps) to 3.4 min (3 steps) on 16 vCPUs (AMD EPYC), summing to 19 min."]}}